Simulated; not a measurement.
{"material": "amorphous SiO₂/largely crystalline HfO₂ with an oxide layer of 75% Y and 25% Sc", "family": "dipole layers between amorphous silica and largely crystalline hafnia", "design": {"dopant": "Y", "codopant": "Sc", "share": 25}, "added_cations_1e14_per_cm2": {"Sc": 1.81, "Y": 5.44}, "method": "Learned potentials made this structure. NEP89 quenched the two films, and PET-MAD relaxed them, and then, with every mass set to 25 u, melted the middle of the stack at 5000 K, held it at 3200 K for 4.5 ps, cooled it to 1400 K in 9 ps and then to 100 K, and relaxed it. r²SCAN at 500 eV (PAW, Γ point, dipole correction) then relaxed it for up to 12 steps, towards 0.12 eV/Å. Atoms tagged 0 stayed where the potentials put them, and those tagged 2 moved as one body. The undoped stacks' and crystalline oxides' values were calculated beforehand in the DFT code, with the same PAW files. A threshold shift is the vacuum step of a blank, which is the same stack with a layer of HfO₂, less this stack's.", "check_against_measurements": "This method missed its check: for six elements, differences between mean shifts were 0.32 V off, where 0.25 was allowed and predicting no change gives 0.44. That supports a large change's direction, and not its size. The other quantities are unchecked. Measured with Sc alone, in other stacks: −0.05 V for a whole film of its oxide, with fixed charge taken out (Adachi et al., ECS Transactions 11(4), 157, 2007). Measured with Y alone, in other stacks: −0.14 V for 0.1 nm of its oxide, and −0.22 V for 0.7 nm (Zheng et al., IEEE Transactions on Electron Devices, 2022).", "limits": "There is no silicon channel, gate metal or fixed charge, and the layer was put at the interface by hand. The potentials have no explicit long-range electrostatics. PET-MAD's energies favour large dipoles more than r²SCAN's do, so it probably exaggerates differences between layers. The slab's free faces can set its gap. The melt's height is fixed by an assumed volume for each oxide, which the added thickness mostly repeats.", "note": "This is one small glass. Its step scatters from glass to glass by 0.6 to 1.2 V, depending on the layer, so only the mean of many is a prediction. A state's shares are as the DFT code divides it among the atoms, and another division would give other shares.", "zero_of_the_shifts": "The blank only adds HfO₂ to HfO₂, which should shift nothing, yet its vacuum step lies 0.26 ± 0.05 V from that of the stack with no layer, for an unknown cause. So the zero of these shifts is unsure by about that much, and those from the blank were mostly more negative than the measured ones.", "threshold_shift_of_all_cells_V": {"mean": -0.371, "standard_error": 0.071, "cells": 128, "mean_from_the_stack_with_no_layer": -0.106}, "r2SCAN": {"vacuum_step_hafnia_less_silica_eV": -2.274, "slab_gap_eV": 3.873, "highest_filled_state_shares": {"Si": 0.03, "O": 0.95, "Hf": 0.0, "Sc": 0.01, "Y": 0.01}, "lowest_empty_state_shares": {"Si": 0.0, "O": 0.39, "Hf": 0.61, "Sc": 0.0, "Y": 0.0}, "threshold_shift_V": 0.496, "largest_force_left_eV_per_angstrom": 0.112, "dopants": {"Sc": {"effective_coordination_number": 4.7, "oxygen_bond_angstrom": 2.046, "share_of_its_oxygens_on_Si": 0.4, "share_of_its_oxygens_on_Hf": 0.6}, "Y": {"effective_coordination_number": 5.52, "oxygen_bond_angstrom": 2.269, "share_of_its_oxygens_on_Si": 0.37, "share_of_its_oxygens_on_Hf": 0.7}}, "Si_O_Si_bridges": 42, "oxygens_on_one_Si": 12, "O_O_bonds": 0}, "structure_from_the_learned_potentials": {"cell_angstrom": [10.5, 10.5, 29.0], "elements": "Si O O Si O O O O O O O O O O Si O O O O Si O Si O Si O O O Si O O Si O Si Si O O O O O Si O O Si Si Si Si Si O O O O O O Si Si O O O Si Si Si Si O O O O O O Si Si O O O O O Hf O O Hf Hf O O O Hf Hf O Hf O Hf O O Hf O O O O O O O O O O Hf Hf O Hf O Hf Hf Hf O O Hf O O O O O O O O Hf O O O O O O Hf O O Hf O Hf Hf O Hf O Hf Hf Hf O O O O O O Sc Y O O O Y O Y O Y Y O Y O O Sc O", "tags": "01100000110010110111111101010010011001101110101111100110110000110000011012222112121222122211122222122121112111112111221112112121122211112221212211111111111111111111", "positions_angstrom": [[5.218, 5.362, 8.056], [3.461, 1.741, 15.31], [9.904, 5.664, 10.195], [4.324, 3.213, 6.168], [1.137, 1.319, 5.983], [6.629, 0.207, 6.186], [0.399, 10.289, 8.137], [4.559, 6.758, 7.497], [3.11, 2.892, 10.099], [3.745, 6.85, 16.364], [2.836, 3.386, 5.526], [2.194, 7.564, 6.713], [3.308, 9.594, 15.87], [7.838, 1.337, 8.303], [1.797, 3.548, 9.316], [0.128, 3.35, 9.444], [4.456, 1.588, 6.296], [8.704, 9.002, 9.218], [7.37, 6.804, 10.524], [8.895, 1.302, 12.357], [5.118, 5.334, 9.633], [4.698, 9.593, 9.477], [4.056, 10.096, 10.906], [6.556, 0.572, 14.216], [0.028, 6.51, 5.565], [0.444, 8.84, 10.456], [10.154, 7.907, 7.718], [0.83, 7.117, 13.343], [5.563, 3.87, 5.291], [4.366, 4.037, 7.59], [0.861, 5.412, 10.92], [4.326, 9.26, 6.345], [7.028, 4.199, 5.993], [9.505, 4.513, 9.101], [0.112, 8.56, 13.129], [3.38, 8.829, 8.709], [7.637, 2.713, 6.201], [6.11, 8.927, 9.95], [4.874, 4.06, 12.052], [1.472, 2.885, 6.262], [5.419, 10.171, 13.342], [10.135, 0.336, 11.95], [7.649, 8.353, 10.283], [0.607, 7.782, 6.395], [2.623, 0.326, 15.044], [0.201, 0.11, 6.516], [10.012, 9.23, 11.774], [6.014, 2.074, 14.263], [0.897, 4.121, 11.859], [7.936, 0.414, 13.351], [8.437, 8.846, 11.663], [1.792, 2.91, 7.853], [9.182, 0.542, 6.205], [4.53, 2.917, 10.907], [7.455, 2.28, 9.622], [9.522, 5.233, 7.614], [5.838, 2.446, 10.032], [1.925, 5.145, 9.68], [10.381, 8.952, 8.95], [7.81, 1.194, 6.701], [5.103, 0.162, 6.738], [3.623, 8.076, 7.284], [8.073, 3.766, 9.358], [8.12, 1.73, 11.007], [5.194, 0.178, 8.345], [0.514, 9.245, 5.681], [6.644, 5.122, 7.288], [0.252, 3.848, 5.789], [9.777, 5.136, 6.027], [4.149, 0.19, 12.397], [1.245, 6.675, 11.845], [8.309, 4.967, 5.306], [9.228, 10.181, 17.689], [5.474, 8.508, 21.884], [5.476, 5.789, 21.7], [1.978, 7.044, 23.281], [1.977, 5.79, 21.7], [8.614, 7.717, 18.857], [9.12, 6.002, 19.666], [5.472, 1.788, 23.273], [9.234, 5.006, 17.929], [3.723, 0.495, 23.638], [3.732, 9.747, 20.076], [7.224, 9.626, 22.17], [0.225, 4.381, 22.187], [1.972, 3.264, 21.891], [3.671, 8.459, 17.691], [7.221, 2.936, 23.707], [8.971, 1.788, 23.275], [8.974, 3.267, 21.894], [7.111, 0.022, 15.637], [5.744, 6.004, 16.342], [3.48, 1.551, 19.01], [7.223, 8.19, 23.703], [1.968, 0.54, 21.686], [8.978, 5.795, 21.706], [8.971, 0.542, 21.686], [1.976, 8.51, 21.883], [0.254, 4.481, 19.979], [0.222, 2.935, 23.709], [5.473, 0.538, 21.685], [5.408, 4.608, 17.971], [3.724, 4.378, 22.18], [1.98, 0.302, 19.545], [9.233, 2.48, 16.621], [5.327, 5.824, 19.56], [3.726, 8.192, 23.702], [2.003, 5.63, 19.524], [9.489, 6.025, 16.021], [0.078, 3.382, 17.941], [7.25, 10.29, 19.863], [3.737, 4.602, 20.11], [5.475, 7.042, 23.282], [6.068, 7.775, 15.508], [3.49, 6.986, 19.138], [0.682, 1.629, 18.759], [7.221, 0.494, 23.642], [3.728, 5.747, 23.654], [5.221, 9.691, 17.926], [1.053, 0.583, 15.246], [0.127, 9.842, 20.037], [3.725, 9.627, 22.166], [7.232, 5.016, 19.962], [10.3, 6.032, 14.069], [7.225, 5.747, 23.66], [5.91, 1.963, 18.174], [8.975, 8.513, 21.892], [0.468, 7.033, 19.571], [9.088, 0.659, 19.487], [5.475, 3.263, 21.888], [0.232, 5.748, 23.663], [1.971, 1.788, 23.274], [7.596, 5.278, 16.028], [5.322, 0.506, 19.428], [10.436, 8.373, 18.055], [2.116, 7.164, 14.309], [0.226, 9.629, 22.168], [0.22, 0.494, 23.643], [8.977, 7.045, 23.288], [4.319, 3.243, 14.001], [7.224, 4.381, 22.185], [8.788, 2.56, 19.147], [3.722, 2.936, 23.703], [0.229, 8.191, 23.702], [0.813, 6.83, 16.969], [5.943, 7.114, 18.107], [4.908, 4.311, 15.528], [5.781, 5.966, 11.345], [0.49, 3.744, 13.853], [2.566, 4.207, 14.368], [4.172, 1.8, 12.179], [0.36, 4.408, 16.018], [9.392, 0.683, 15.537], [1.862, 9.309, 18.13], [3.991, 2.95, 17.451], [4.874, 7.054, 12.61], [4.223, 8.104, 14.26], [7.222, 8.848, 17.207], [2.112, 4.314, 17.89], [7.44, 3.456, 17.708], [9.436, 2.339, 13.458], [2.933, 10.31, 13.425], [2.112, 5.682, 15.853], [9.165, 7.976, 16.321]]}, "structure_after_r2SCAN": {"cell_angstrom": [10.5, 10.5, 29.0], "elements": "Si O O Si O O O O O O O O O O Si O O O O Si O Si O Si O O O Si O O Si O Si Si O O O O O Si O O Si Si Si Si Si O O O O O O Si Si O O O Si Si Si Si O O O O O O Si Si O O O O O Hf O O Hf Hf O O O Hf Hf O Hf O Hf O O Hf O O O O O O O O O O Hf Hf O Hf O Hf Hf Hf O O Hf O O O O O O O O Hf O O O O O O Hf O O Hf O Hf Hf O Hf O Hf Hf Hf O O O O O O Sc Y O O O Y O Y O Y Y O Y O O Sc O", "tags": "01100000110010110111111101010010011001101110101111100110110000110000011012222112121222122211122222122121112111112111221112112121122211112221212211111111111111111111", "positions_angstrom": [[5.218, 5.362, 8.056], [3.691, 1.925, 15.163], [9.961, 5.739, 10.182], [4.324, 3.213, 6.168], [1.137, 1.319, 5.983], [6.629, 0.207, 6.186], [0.399, 10.289, 8.137], [4.559, 6.758, 7.497], [3.132, 3.031, 10.056], [3.954, 7.068, 16.132], [2.836, 3.386, 5.526], [2.194, 7.564, 6.713], [3.483, 9.802, 15.695], [7.838, 1.337, 8.303], [1.804, 3.623, 9.272], [0.144, 3.406, 9.453], [4.456, 1.588, 6.296], [8.718, 9.091, 9.202], [7.446, 6.811, 10.332], [8.995, 1.367, 12.192], [5.107, 5.257, 9.633], [4.703, 9.594, 9.456], [4.085, 10.168, 10.857], [6.691, 0.748, 14.063], [0.028, 6.51, 5.565], [0.475, 8.793, 10.416], [10.154, 7.907, 7.718], [1.009, 7.238, 13.159], [5.563, 3.87, 5.291], [4.366, 4.037, 7.59], [0.973, 5.536, 10.797], [4.326, 9.26, 6.345], [7.028, 4.199, 5.993], [9.528, 4.572, 9.11], [0.233, 8.662, 13.037], [3.38, 8.829, 8.709], [7.637, 2.713, 6.201], [6.111, 8.922, 9.952], [5.009, 4.2, 11.934], [1.472, 2.885, 6.262], [5.521, 10.373, 13.214], [10.17, 0.36, 11.728], [7.673, 8.385, 10.231], [0.607, 7.782, 6.395], [2.801, 0.553, 14.907], [0.201, 0.11, 6.516], [10.038, 9.249, 11.694], [6.213, 2.272, 14.055], [1.092, 4.254, 11.744], [8.064, 0.486, 13.21], [8.477, 8.795, 11.638], [1.792, 2.91, 7.853], [9.182, 0.542, 6.205], [4.599, 3.114, 10.749], [7.472, 2.352, 9.551], [9.522, 5.233, 7.614], [5.862, 2.526, 9.898], [1.934, 5.246, 9.485], [10.381, 8.952, 8.95], [7.81, 1.194, 6.701], [5.103, 0.162, 6.738], [3.623, 8.076, 7.284], [8.093, 3.838, 9.34], [8.118, 1.812, 10.936], [5.194, 0.178, 8.345], [0.514, 9.245, 5.681], [6.644, 5.122, 7.288], [0.252, 3.848, 5.789], [9.777, 5.136, 6.027], [4.24, 0.382, 12.276], [1.443, 6.803, 11.67], [8.309, 4.967, 5.306], [9.462, 10.391, 17.404], [5.712, 8.735, 21.559], [5.714, 6.016, 21.374], [2.216, 7.271, 22.956], [2.215, 6.017, 21.374], [8.838, 7.929, 18.562], [9.346, 6.216, 19.352], [5.71, 2.015, 22.948], [9.436, 5.217, 17.632], [3.96, 0.722, 23.312], [3.968, 9.949, 19.751], [7.461, 9.853, 21.844], [0.463, 4.608, 21.862], [2.21, 3.49, 21.566], [3.928, 8.683, 17.463], [7.459, 3.162, 23.382], [9.209, 2.015, 22.95], [9.212, 3.494, 21.569], [7.262, 0.268, 15.497], [5.963, 6.244, 16.059], [3.711, 1.754, 18.716], [7.461, 8.417, 23.378], [2.206, 0.767, 21.361], [9.216, 6.022, 21.38], [9.209, 0.768, 21.361], [2.214, 8.737, 21.558], [0.49, 4.696, 19.666], [0.46, 3.162, 23.383], [5.71, 0.764, 21.36], [5.652, 4.839, 17.67], [3.962, 4.605, 21.854], [2.209, 0.51, 19.229], [9.438, 2.694, 16.316], [5.553, 6.035, 19.254], [3.964, 8.419, 23.377], [2.229, 5.86, 19.215], [9.698, 6.244, 15.753], [0.285, 3.586, 17.659], [7.492, 10.499, 19.55], [3.967, 4.8, 19.787], [5.713, 7.269, 22.957], [6.255, 8.029, 15.257], [3.723, 7.197, 18.888], [0.912, 1.83, 18.439], [7.459, 0.721, 23.317], [3.966, 5.974, 23.329], [5.468, 9.926, 17.64], [1.247, 0.881, 15.11], [0.356, 10.064, 19.733], [3.963, 9.854, 21.84], [7.464, 5.222, 19.661], [10.473, 6.136, 13.826], [7.463, 5.974, 23.334], [6.145, 2.212, 17.913], [9.213, 8.74, 21.566], [0.684, 7.249, 19.289], [9.327, 0.881, 19.175], [5.713, 3.489, 21.563], [0.47, 5.975, 23.338], [2.209, 2.015, 22.949], [7.805, 5.5, 15.739], [5.563, 0.734, 19.116], [10.672, 8.582, 17.764], [2.292, 7.308, 14.116], [0.464, 9.856, 21.842], [0.458, 0.72, 23.318], [9.215, 7.272, 22.963], [4.497, 3.418, 13.819], [7.462, 4.608, 21.86], [9.036, 2.786, 18.834], [3.96, 3.163, 23.378], [0.467, 8.418, 23.376], [1.018, 7.015, 16.716], [6.155, 7.353, 17.838], [5.111, 4.567, 15.26], [5.884, 6.059, 11.248], [0.66, 3.805, 13.715], [2.732, 4.315, 14.21], [4.282, 1.972, 12.027], [0.567, 4.607, 15.791], [9.564, 0.863, 15.278], [2.086, 9.489, 17.871], [4.215, 3.195, 17.216], [5.042, 7.154, 12.525], [4.361, 8.312, 14.071], [7.454, 9.05, 16.955], [2.354, 4.553, 17.592], [7.668, 3.68, 17.387], [9.613, 2.384, 13.266], [3.027, 10.529, 13.301], [2.347, 5.823, 15.637], [9.394, 8.193, 16.022]]}, "run_times": ["melt and quench of 2 cells with the learned potential PET-MAD, 64 runs (164 atoms): 2,374 to 6,176 s each on 4 vCPUs (AMD EPYC, Intel Xeon).", "r²SCAN relaxation, 128 runs (164 atoms): 116 to 1,543 s each on 16 vCPUs (AMD EPYC, Intel Xeon).", "HSE06 single point, 4 runs (164 atoms): 417 to 856 s each on 16 vCPUs (AMD EPYC, Intel Xeon)."]}